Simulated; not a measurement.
{"formula": "BaEuFe2O5", "space_group": "P4/mmm", "property": "Bader charges", "method": {"name": "r²SCAN+U (U = 2.5 eV on Fe), with Bader's analysis of the density", "program": "our DFT code", "known_error": "In our tests on over 100 crystals, our DFT code's and VASP's mean charges of an element differed by 0.01 e in the median, and by about 0.3 e at most, in perchlorates, where our DFT code's match a calculation with all the electrons."}, "notes": ["Sites are numbered by element in the order of the structure's list, and are given only where an element's atoms differ by 0.05 e or more.", "A range is over the atoms of one site, which the magnetic order or its distortion makes unlike.", "A Bader charge is not an oxidation state: in a salt it's usually smaller, and in an alloy it also counts how the atoms share the space.", "Our own script averages the atoms' charges, and gives any maximum of the density on a bond between two like atoms of a non-metal or metalloid to those atoms.", "Electrons between the atoms, as in an electride, count as an atom's unless the density has a maximum there.", "The remaining notes are on the crystal's structure and ground state.", "r²SCAN can make the volume of a compound of divalent Eu 5% too small. It also binds trivalent Eu too weakly, by about 0.6 eV for each Eu atom beyond its usual error, in our test against measurement.", "r²SCAN+U can choose the wrong magnetic order, or give one to a crystal that really has none."], "caution": "The crystal's structure or ground state is in some doubt; see the notes after the results.", "values": {"mean_charges_e": {"Ba": 1.56, "Eu": 1.88, "Fe": 1.67, "O": -1.36}, "charges_of_unlike_sites_e": {"Fe": {"from": 1.65, "to": 1.7}}, "mean_basin_volumes_Å3": {"Ba": 21.5, "Eu": 15.2, "Fe": 9.2, "O": 12.6}}, "structure": {"cell": {"a": 3.954, "c": 7.569}, "sites": [["Ba", "1a", 0, 0, 0], ["Eu", "1b", 0, 0, 0.5], ["Fe", "2h", 0.5, 0.5, 0.2594], ["O", "1c", 0.5, 0.5, 0], ["O", "4i", 0, 0.5, 0.2984]], "relaxed_in": "r²SCAN+U (U = 2.5 eV on Fe)", "starting_structure": "a calculated one from the Materials Project"}, "ground_state": {"method": "r²SCAN+U", "program": "our DFT code", "energy_above_hull_meV_per_atom": 0, "magnetic_order": "antiferromagnetic"}, "notes_on_the_results": {"notes": ["The remaining notes are on the crystal's structure and ground state.", "The lowest calculated mixture of competing phases rests on the fitted energy of Fe, with which that metal's compounds are usually off by 0.1 eV for each of its atoms, and seldom by over 0.3. Alloys and other metal-rich compounds of Fe are left out in r²SCAN+U, and one of them might lower the mixture.", "Its Eu has a moment of about 6 μB, which marks it as trivalent, or nearly so. The real trivalent ion has no moment in its ground state, since its orbital moment, which is left out here, cancels its spin. r²SCAN+U also puts its one empty majority-spin 4f level at or just above the Fermi level, which closes any real gap or makes it far too narrow.", "r²SCAN puts europium's filled 4f states too high, which often closes a gap. In that functional the crystal's electrons nearly fill whole bands, so the real one may well be a semiconductor."]}, "run_times": {"this_property": ["Our DFT code, r²SCAN+U single point with Bader charges (18 atoms, 400 k-points, spin-polarised): 7.9 min on 16 vCPUs (AMD EPYC)."]}}